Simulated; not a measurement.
{"property": "binding of a point defect to a dislocation", "host": "ZnSe", "host_structure": "zinc-blende", "dislocation": "30° Shockley partial", "burgers_vector": "1/6⟨112⟩, 2.31 Å long", "line": "⟨110⟩", "glide_plane": "{111}", "core": "Se core", "form": "a bonding that the learned potential proposed", "defect": "Se vacancy", "series": ["Substitutes for Se, and its vacancy, at the 30° Shockley partial (Se core) in ZnSe, by defect", "Se vacancy at the dislocations of ZnSe, by dislocation"], "definition": "The defect's energy in the perfect crystal less that at its best place found at the core, each over the same cell without it, so that a positive value means attraction. The defect is defined by the atoms added and removed, and may take any shape. The main value has the Fermi level at the middle of each method's own gap, and on each side the charge that HSE06 makes stable there, among those found. The cores' own bands keep their filling.", "cell": "A periodic cell of 576 atoms, 16.0 Å long along the line, has two straight dislocations of opposite sign, joined by a ribbon of intrinsic stacking fault. Each lies 19 Å from the nearest other, and the cell was strained to cancel its mean stress, except along the line. The two cores are chemically unlike, and can carry opposite charges, which shifts each one's electrostatic potential. One dislocation takes the defect.", "method": "Plane-wave PAW DFT in our DFT code, at 0 K, with no vibrations or spin–orbit coupling. Every run has a cutoff of 330 eV (the middle of its fade, and below the program's default for many elements), with our DFT code's larger frozen core for Se, and Gaussian smearing of 0.01 eV. r²SCAN relaxed the structures, at its own lattice. The values in HSE06 and a dielectric-dependent r²SCAN hybrid (15.6% exact exchange, which is 1/ε∞ in r²SCAN) are single points on those. Each supercell's energy follows our DFT code's search for lower electronic states, magnetic ones included. The reference is a perfect supercell of 576 atoms with the same length along the line. Forces are under 0.02 eV/Å, at the k-point (¼, ¼, ¼). Charged cells have Kumagai and Oba's correction, with r²SCAN's static permittivity (a mean of 9.5), and the two cells are aligned by the potential at the atoms farthest from the cores. A charge counts only where our own test finds its carriers bound to the defect, and not spread through the cell or along a core. A carrier that only a hybrid's own relaxation would trap is missed.", "search": "At the core the learned potential PET-MAD made 68 relaxations, from unlike sites and from random leaps. At each charge of the main search another learned potential relaxed 48 starts. In 92 more in all, a neighbour had filled the vacancy. DFT relaxed 28 structures: the lowest of those and some sites picked for their strain or bonding, and at other charges its own lowest and some with a bond opened. The perfect crystal was searched likewise, with 13 in DFT.", "known_errors": "This kind of calculation missed its small check against measurements. In Si, r²SCAN binds neutral O 44% and neutral B 90% more strongly than measured, and neutral Au 53% more weakly, though measurements average over sites. A weaker check of sites, mostly against images of nitride alloys, passed with 9 of 10: in eight cases in GaN, AlN and diamond (four from one experiment) r²SCAN puts the solute on the observed side of the core, as its size alone would, and in GaN it picks the dislocation that gathers more Al, but not the one that gathers more Mg. Binding energies in other hosts, and the charge levels, are unchecked. In 15 repeats, a cell with 1.8 times the atoms changed r²SCAN's binding by 0.025 eV (3%) on average, and by up to 0.08 eV (20%) for a charged dopant in GaAs. In 5, a longer line changed it by 0.016 eV (1%) on average. In 29 random cases, two searches from different seeds, one twice as wide and neither with exchanges of atoms, gave main values within 0.05 eV in 25. For a vacancy and an interstitial in SiC they differed by 0.6 and 0.7 eV (19 and 66%). In 6 cases the energy at some charge differed by over 0.1 eV, so the other charges and the levels are less sure. On 67 bindings in 14 semiconductors, r²SCAN in VASP differed by 0.024 eV (2%) on average, and at most by 0.18 eV (43%), for Cu in InP. That leaves out five in which VASP ended in another spin state, and those in which it gave no value. In 58 tests of r²SCAN, PBEsol and RPBE on small cells, these settings gave forces within 0.5% of those at 600 eV with the default cores.", "doubts": ["A charged defect's binding here includes the electrostatic potential of a charged line, which depends on the distance to the other core, and in a real crystal on its screening."], "charge": {"at_the_core": 2, "in_the_perfect_crystal": 2}, "binding_energy_eV": {"r²SCAN": 2.21, "HSE06": 2.31, "dielectric-dependent r²SCAN hybrid": 2.3}, "agreement": "All find attraction. They span 0.10 eV, or 4% of their mean size.", "by_charge": {"+3": {"r²SCAN at the core": "3 Zn + 2 Se at 2.82–3.29 Å from the defect's middle, 1.0 μB, but not stable while the clean core is neutral, so the core itself may hold these carriers", "r²SCAN in the perfect crystal": "not calculated"}, "+2": {"r²SCAN at the core": "3 Zn + 2 Se at 2.86–3.29 Å from the defect's middle, 0.0 μB", "r²SCAN in the perfect crystal": "4 Zn at 3.08–3.09 Å from the defect's middle, 0.0 μB", "binding_eV": {"r²SCAN": 2.21, "HSE06": 2.31}}, "+1": {"r²SCAN at the core": "3 Zn + 1 Se at 0.66–2.74 Å from the defect's middle, 1.0 μB, and metastable, as freeing carriers to a band gains 0.65 eV", "r²SCAN in the perfect crystal": "not calculated"}, "0": {"r²SCAN at the core": "3 Zn + 1 Se at 0.98–2.66 Å from the defect's middle, 0.0 μB", "r²SCAN in the perfect crystal": "3 Zn at 1.84–1.86 Å from the defect's middle, 0.0 μB", "binding_eV": {"r²SCAN": 1.36, "HSE06": 1.36}}, "−1": {"r²SCAN at the core": "not calculated", "r²SCAN in the perfect crystal": "4 Zn at 1.87–1.93 Å from the defect's middle, 1.0 μB, and metastable, as freeing carriers to a band gains 0.16 eV"}, "−2": {"r²SCAN at the core": "changes the other dislocation's bonds, probably by passing carriers to it", "r²SCAN in the perfect crystal": "4 Zn at 1.84–1.99 Å from the defect's middle, 0.0 μB, and metastable, as freeing carriers to a band gains 0.14 eV"}}, "charge_levels": {"about": "Transitions between the charges that count, in eV above the perfect crystal's valence edge, so with no shallow, hydrogen-like ones. HSE06 has only the charges that r²SCAN makes stable in or near its gap, at the core or in the crystal. The core's are given only within the window in which the clean core stays neutral, as judged by the clean array's bands and by opening or forming a bond to trap two carriers, with like trials of one. Here it's narrowed by a deeper trap, which separate runs found by relaxing a guest's charged form without the guest.", "r²SCAN": {"crystal's_gap": 1.88, "in_the_perfect_crystal": {"+2/0": 1.04}, "window": [0.73, 1.77], "at_the_core": {"+2/0": 1.47}, "binding_eV_with_the_Fermi_level_at_the_window's_ends": [2.21, 1.36]}, "HSE06": {"crystal's_gap": 2.42, "in_the_perfect_crystal": {"+2/0": 1.4}, "window": [1.09, 2.31], "at_the_core": {"+2/0": 1.87}, "binding_eV_with_the_Fermi_level_at_the_window's_ends": [2.31, 1.36]}}, "by_place": {"about": "r²SCAN's binding at each unlike place that it relaxed, with the charge 0 there and in the perfect crystal. It leaves out 4 where the defect didn't hold that charge or the other dislocation changed, which may be lower.", "columns": ["x from the core's middle (Å)", "y", "the clean site's volume (% over the crystal's)", "nearest atoms", "binding (eV)"], "rows": [[-4.3, -0.1, -0.9, "3 Zn + 1 Se at 0.98–2.66 Å from the defect's middle", 1.36], [-1.8, -0.4, 7.0, "3 Zn at 1.68–1.92 Å from the defect's middle", 1.3], [1.4, -0.4, 8.7, "3 Zn at 1.70–1.94 Å from the defect's middle", 1.29], [-8.8, -10.2, 0.0, "3 Zn at 1.82–1.86 Å from the defect's middle", 0.04, "between the dislocations"]]}, "structures_in_r²SCAN": {"about": "Of the main states. Atoms are given in Å from the middle of the defect, with z along the line, and at the core y normal to {111}. The crystal's nearest neighbours are 2.45 Å apart.", "clean_core": {"period_ang": 8.01, "in_8.01_ang_of_line": {"rings_of_3_4_5_or_7_atoms": {"4": 1}, "atoms_without_their_four_usual_neighbours": {"Se bonded to 3 Zn": 2}}, "shortest_and_longest_bonds_ang": {"Zn–Se": [2.36, 2.58]}, "least_and_greatest_bond_angle_deg": [85, 134]}, "at_the_core": {"ang_from_the_core's_middle": 1.9, "side": "level with its middle", "clean_site's_Voronoi_volume_percent_over_the_crystal's": -0.4, "clean_site's_neighbours": {"Zn": 4}, "electron's_potential_energy_at_the_clean_site_over_the_far_atoms'_eV": 0.74, "nearest_atoms": "3 Zn + 2 Se at 2.86–3.29 Å from the defect's middle", "ang_off_its_site": 0.04, "host_atoms_that_moved_over_0.3_bonds": 2, "moment_added_to_the_cell_muB": 0.0, "charge_correction_eV": 0.32, "atoms": ["Zn -2.68 0.97 0.09", "Se -0.25 -0.13 2.85", "Zn 2.50 0.89 -1.15", "Zn -0.07 -3.08 -0.41", "Se 3.13 -0.02 1.00", "Zn 1.92 0.81 3.00", "Se -1.89 3.23 0.30", "Se 1.68 3.17 -1.43", "Se 1.09 -3.37 1.62", "Se 0.02 -0.05 -3.90", "Se -3.36 0.01 -2.02", "Zn 0.54 3.97 0.57", "Se -2.43 -3.29 -0.20", "Se -3.57 0.00 2.06", "Se 1.10 -3.35 -2.46", "Zn -0.15 -2.39 3.59", "Zn 3.34 -2.47 1.26"]}, "in_the_perfect_crystal": {"nearest_atoms": "4 Zn at 3.08–3.09 Å from the defect's middle", "ang_off_its_site": 0.0, "host_atoms_that_moved_over_0.3_bonds": 0, "moment_added_to_the_cell_muB": 0.0, "charge_correction_eV": 0.32, "atoms": ["Zn -1.45 1.02 2.51", "Zn -1.46 1.03 -2.51", "Zn 0.00 -3.08 0.01", "Zn 2.91 1.03 0.00", "Se 0.03 -0.02 4.04", "Se 0.03 -0.02 -4.04", "Se -1.16 3.32 2.00", "Se -1.15 3.32 -2.00", "Se 2.31 3.32 0.00", "Se -3.52 -0.02 2.00", "Se 1.18 -3.28 -2.04", "Se -2.36 -3.28 0.00", "Se -3.52 -0.02 -2.00", "Se 3.49 -0.02 -2.04", "Se 3.49 -0.02 2.04", "Se 1.18 -3.29 2.05"]}}, "run_times": ["r²SCAN relaxation of the host alone in the dipole's cell, with a search for lower electronic states, in our DFT code (576 atoms): 45 s on one H100.", "a search of a defect's sites and shapes, with the learned potential PET-MAD, 2 runs (576 atoms): 179 to 487 s each on 16 vCPUs (AMD EPYC, Intel Xeon).", "r²SCAN relaxation of the defect in the dipole's cell, with a search for lower electronic states, in our DFT code, 28 runs (575 atoms): 43 to 251 s each on one H100.", "relaxations with a learned potential, and not DFT, 15 runs (575 atoms): 5 to 20 s each on one shared H100.", "HSE06 single point of the defect in the dipole's cell, with a search for lower electronic states, in our DFT code, 3 runs (575 atoms): 100 to 104 s each on one H100.", "HSE06 single point of the host alone in the dipole's cell, with a search for lower electronic states, in our DFT code (576 atoms): 102 s on one H100.", "r²SCAN relaxation of carriers that the clean core traps, in the dipole's cell, with a search for lower electronic states, in our DFT code, 7 runs (576 atoms): 47 to 299 s each on one H100.", "HSE06 single point of carriers that the clean core traps, in the dipole's cell, with a search for lower electronic states, in our DFT code, 3 runs (576 atoms): 99 to 110 s each on one H100.", "r²SCAN relaxation of the host after the guest has left, in the dipole's cell, with a search for lower electronic states, in our DFT code (576 atoms): 54 s on one H100.", "dielectric-dependent r²SCAN hybrid single point of the defect in the dipole's cell, with a search for lower electronic states, in our DFT code (575 atoms): 135 s on one H100.", "dielectric-dependent r²SCAN hybrid single point of the host alone in the dipole's cell, with a search for lower electronic states, in our DFT code (576 atoms): 134 s on one H100.", "r²SCAN relaxation of the host alone in the perfect supercell, with a search for lower electronic states, in our DFT code (576 atoms): 46 s on one H100.", "r²SCAN relaxation of the defect in the perfect supercell, with a search for lower electronic states, in our DFT code, 13 runs (575 atoms): 42 to 122 s each on one H100.", "HSE06 single point of the defect in the perfect supercell, with a search for lower electronic states, in our DFT code, 3 runs (575 atoms): 98 to 101 s each on one H100.", "HSE06 single point of the host alone in the perfect supercell, with a search for lower electronic states, in our DFT code (576 atoms): 96 s on one H100.", "dielectric-dependent r²SCAN hybrid single point of the defect in the perfect supercell, with a search for lower electronic states, in our DFT code (575 atoms): 134 s on one H100.", "dielectric-dependent r²SCAN hybrid single point of the host alone in the perfect supercell, with a search for lower electronic states, in our DFT code (576 atoms): 143 s on one H100."]}